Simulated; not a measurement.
{"formula": "PtBr2", "space_group": "R-3m", "property": "band gap", "method": {"name": "HSE06, without phonons or spin–orbit coupling, but for the values that name the coupling", "program": "dft", "known_error": ""}, "notes": ["The change that spin–orbit coupling makes to the gap is from HSE06 made self-consistent with it."], "caution": "The crystal's structure or ground state is in some doubt; see the notes after the results.", "values": {"band_gap_eV": 2.66, "gap_type": "direct", "valence_top_at": "Γ", "conduction_bottom_at": "Γ", "least_direct_gap_eV": 2.66, "band_gap_with_spin_orbit_eV": 2.43, "least_direct_gap_with_spin_orbit_eV": 2.43}, "structure": {"cell": {"a": 13.569, "c": 9.133}, "sites": [["Pt", "18h", 0.0858, 0.9142, 0.8408], ["Br", "18f", 0.2531, 0, 0], ["Br", "18h", 0.085, 0.915, 0.3131]], "relaxed_in": "r²SCAN+rVV10", "starting_structure": "a calculated one from the Materials Cloud three-dimensional crystals database, as copied in the data set Massive Atomic Diversity"}, "ground_state": {"method": "r²SCAN+rVV10", "program": "dft", "energy_above_hull_meV_per_atom": 33, "band_gap_eV": 1.66, "band_gap_with_spin_orbit_eV": 1.44, "magnetic_order": "none"}, "notes_on_the_results": {"notes": ["The remaining notes are on the crystal's structure and ground state.", "The crystal's relaxation moved far from the starting structure."]}, "run_times": {"this_property": ["HSE06 single point with band energies (18 atoms, 3×3×3 k-mesh, bands at 3 k-points): 40 s on 16 vCPUs (Intel Xeon 6975P-C).", "HSE06 single point (18 atoms, 2×2×2 k-mesh): 8 s on 16 vCPUs (AMD EPYC 9R45).", "HSE06+SOC single point (18 atoms, 2×2×2 k-mesh): 38 s on 16 vCPUs (AMD EPYC).", "Together these used 23 vCPU-minutes."]}}